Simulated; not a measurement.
{"formula": "Y3CuSiS7", "space_group": "P6_3", "property": "point defect", "of": {"defect": "S vacancy", "site": ["S", "6c", 0.1072, 0.5835, 0.7375]}, "method": {"name": "r²SCAN supercell at one k-point, searched from several starting structures in PBEsol, corrected for its size, and set against HSE06's band edges", "program": "VASP 6.6.1, with our DFT code for the band edges and the permittivity, and pydefect 0.10.1 for the correction", "known_error": "Seven anion vacancies' levels were 0.6 eV from measured ones on average; formation energies were 0.5 eV off for Schottky and Frenkel pairs, nearly all in halides, and a like calculation of neutral oxygen vacancies was 0.8 eV off."}, "notes": ["The remaining notes are on the crystal's structure and ground state.", "r²SCAN puts Cu's and Ag's filled d levels too high, so such a compound's gap is typically 0.6 to 1.1 eV too narrow, and can close."], "caution": "Some of these results are doubtful; see the notes after them.", "values": {"host_band_gap_eV": 2.75, "stable_charges": [2, 0], "further_charges_may_be_stable": true, "transition_levels": [{"charges": "+2/0", "above_valence_band_eV": 1.31, "below_conduction_band_eV": 1.44}], "formation_energy_with_fermi_level_at_valence_band_top_eV": {"+2": -0.94, "+1": 0.69, "0": 1.68}, "formation_energy_with_fermi_level_in_mid_gap_eV": 1.68, "growth_for_these_energies": {"favours_the_defect": "most", "chemical_potentials_from_elements_at_0_K_eV": {"S": -1.24}, "in_equilibrium_with": ["elemental Si", "solid Cu₄Si from our own calculations", "solid Y₂S₃ (structure by analogy)"]}, "opposite_growth": {"chemical_potentials_from_elements_at_0_K_eV": {"S": 0.0}, "in_equilibrium_with": ["elemental S"], "adds_to_formation_energy_eV": 1.24}, "capture_of_a_carrier": {"charge_before": 1, "captures": "hole", "zero_phonon_line_eV": 1.62, "relaxation_energy_eV": 1.51, "mean_phonon_energy_meV": 15, "huang_rhys_factor": 97.5, "classical_barrier_to_nonradiative_capture_eV": 0.0, "emission_peak_if_radiative_eV": null, "emission_width_at_300_K_eV": null}}, "structure": {"cell": {"a": 9.887, "c": 5.704}, "sites": [["Y", "6c", 0.1291, 0.3574, 0], ["Cu", "2a", 0, 0, 0.4558], ["Si", "2b", "1/3", "2/3", 0.5892], ["S", "2b", "1/3", "2/3", 0.2209], ["S", "6c", 0.0941, 0.2565, 0.4713], ["S", "6c", 0.1072, 0.5835, 0.7375]], "relaxed_in": "r²SCAN", "starting_structure": "a calculated one from the Materials Project"}, "ground_state": {"method": "r²SCAN", "program": "our DFT code", "energy_above_hull_meV_per_atom": 0, "magnetic_order": "none"}, "notes_on_the_results": {"notes": ["Charges from +2 to 0 were calculated, in a supercell of 48 atoms whose images lie 9.9 Å apart. There, at one mean-value k-point, away from Γ, VASP relaxed eight defect structures with PBEsol, and then, with r²SCAN, the best at each charge that the defect held. A relaxation stops, often at its first step in the second functional, once it is predicted to gain under 4 meV more in the first or 8 meV in the second, and that gain is counted. One that runs out of steps may have up to 50 meV left. The size correction (after Kumagai and Oba) uses a static permittivity of 14.5 to 17.0 by axis. Of three sites it is on the one that is lowest at a charge of +2, by 0.64 and 0.97 eV in PBEsol. Its other charges were started only there, and on another site its levels may differ.", "Aligned by the mean electrostatic potential, HSE06's valence-band top lies 0.52 eV below r²SCAN's, and its conduction-band bottom 0.15 eV above r²SCAN's, whose gap is 2.08 eV with the supercell's settings. Unless it is said below, a deep level stays put while those edges move, so its depth changes by that edge's shift.", "The level (+2/0) takes more than one electron at once (negative U), and there the charge +1 lies 0.32 eV higher.", "At a charge of +2, one Si atom nearby moves 1.2 Å away from the site, and then has 4 S at 2.07 to 2.26 Å. At a charge of 0, its nearest Si (at first 2.13 Å away) moves about 0.3 Å inwards.", "At a charge of +1 the defect can capture a hole from the valence-band top, which frees 1.62 eV. The atoms then move, by 6.9 amu^½ Å in mass-weighted distance, and give 1.51 eV to phonons, so the emission peaks at 0.12 eV. Of that relaxation, 0.17 eV is the correction for the cell's size, mostly for the ions' polarisation beyond it. The motion and its forces are only those within the cell. By the forces that set off that motion, the phonons' mean energy is 15 meV, and so the Huang–Rhys factor is 97. That makes the band 0.36 eV wide at half its height in the cold, and 0.67 eV at 300 K. The two states' parabolas cross 0.00 eV up, which is the classical barrier to capture without light. Any error in HSE06's gap passes into these energies. This capture is at the level (+2/+1), 1.62 eV above the valence-band top and 1.13 eV below the conduction-band bottom. That isn't among the levels above, since the state at a charge of +1 misses being stable by 0.32 eV where it comes nearest. In that state, with one unpaired electron and 37% of the atoms' spin on one Si, its nearest Si (at first 2.13 Å away) moves by under 0.05 Å on average. Stiff modes rule the phonons' mean energy, so the Huang–Rhys factor is a lower bound. By these energies so much of what the capture frees goes to phonons that it would hardly give light, so its peak and width are only for information. In our tests in GaN, this method's emission peaks were 0.15 to 0.9 eV too low.", "No run was made at a negative charge, since the search stops where PBEsol shows no level of the defect's own for more electrons, so such a state isn't ruled out.", "With the Fermi level less than 0.47 eV above the valence-band top its energy is below zero, so it would form until it had pushed the Fermi level back.", "Only the nearest neighbours are listed, so longer bonds may be left out. HSE06 often makes so wide a gap too narrow, by a few tenths of an eV or, in the widest, by over 2 eV, so levels may lie further from one edge or both than is given, and one just inside the true gap may be missed. The edges' error also passes into the formation energies of charged states, and of those with a shallow or localised carrier."]}, "run_times": {"this_property": ["Our DFT code, r²SCAN single point (24 atoms, 36 k-points): 24 s on 4 vCPUs (Intel Xeon).", "Our DFT code, HSE06 single point with band energies (24 atoms, 36 k-points, bands at 2 k-points): 3.7 min on 16 vCPUs (Intel Xeon).", "Our DFT code, r²SCAN single point with band energies (24 atoms, 45 k-points, bands at 4 k-points): 35 s on 4 vCPUs (Intel Xeon).", "Our DFT code, r²SCAN DFPT Γ-point phonons, permittivity and Born charges with their ground state (24 atoms, 45 k-points, further k-points of its own for the field's response): 1.9 min on 16 vCPUs (AMD EPYC).", "pydefect, finite-size charge corrections, 10 runs: 2 to 4 s each on 4 vCPUs (Intel Xeon), summing to 33 s.", "Its runs, timed or not, include those on the perfect crystal, and any on an element, but not those behind its hull of competing phases."]}}